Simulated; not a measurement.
{"formula": "Y5Co2In4", "space_group": "Pbam", "property": "relaxed structure and formation energy", "method": {"name": "r²SCAN", "program": "dft", "known_error": "On magnetic metals in our tests, it missed measured formation enthalpies by 0.08 eV per atom and volumes by 2% on average. Its competing phases and elements may have used any of our builds. Put on one zero, their energies agreed within 0.13 meV per atom in nine of ten, but about one magnetic run in fifty ended in another state."}, "notes": ["A learned potential took the relaxation's first steps, and DFT finished it. No distortion of lower symmetry was looked for, except any that an order of spins or orbitals brings, so the crystal may be unstable against one.", "The hull is built from a list of measured and predicted phases of these elements, in the same method. Most of those were relaxed by a learned potential and then loosely by DFT, which in a few left the potential's cell as it was.", "In our tests the cohesive energies of 22 transition metals missed by 0.4 eV per atom on average, and a compound carries its elements' errors in proportion.", "The states at the Fermi level are averaged over about 0.1 eV.", "A label such as Y1 counts that element's sites, in the structure's order.", "The formation energy is relative to hcp Y (ferromagnetic in r²SCAN, unlike the real metal; the moments lower that metal by about 40 meV per Y atom), ferromagnetic fcc Co (lower in r²SCAN than its usual form) and tetragonal In.", "Our list of phases has no other structure of this formula, so none was compared.", "r²SCAN puts the magnetic metals Cr, Fe and Co too low in energy beside many of their compounds, so one that has been made can seem unstable, most of all where that element is among its competing phases. In our tests, the formation energies of CoSb, Co₂P, Zr₂Co, HfCo₂, FeGe, FeSi and Cr₃Si lay about 0.1 to 0.2 eV per atom above measured ones, but those of Pt's alloys with Cr or Fe (CrPt₃, FePt, FePt₃ and Fe₃Pt) lay about as far below.", "r²SCAN can give a metal moments that are too large, or that the real one lacks, and can choose the wrong order."], "caution": "Some of these results are doubtful; see the notes after them.", "values": {"formation_energy_eV_per_atom": -0.475, "energy_above_hull_meV_per_atom": 24, "cohesive_energy_eV_per_atom": 4.08, "band_gap_eV": 0.0, "states_at_fermi_level_per_eV_per_atom": 0.52, "unenhanced_sommerfeld_coefficient_mJ_per_K2_per_mol_of_atoms": 1.22, "density_g_per_cm3": 6.55, "volume_Å3_per_atom": 23.55, "magnetic_order": "antiferromagnetic", "kind_of_order_is_decided_in_this_method": true, "net_moment_μB_per_formula_unit": 0.0, "dimensions_of_bonding": 3, "is_polar": false, "nearest_neighbours_Å": {"Y–Co": 2.79, "Co–In": 2.82, "Y–In": 3.15}, "neighbours": {"Y1": "8 In (4 at 3.21 and 4 at 3.35 Å) and 4 Y (2 at 3.44 and 2 at 3.60 Å) [cuboctahedron]", "Y2": "2 Co at 2.79 Å (81° apart), 6 In (2 at 3.15, 2 at 3.26 and 2 at 3.43 Å) and 5 Y at 3.44 to 3.65 Å", "Y3": "4 Co (2 at 2.89 and 2 at 2.93 Å), 6 In (2 at 3.26, 2 at 3.28 and 2 at 3.34 Å) and 3 Y (2 at 3.60 and 1 at 3.62 Å)", "Co": "6 Y (2 at 2.79, 2 at 2.89 and 2 at 2.93 Å) and 3 In (1 at 2.82, 1 at 2.93 and 1 at 3.31 Å)", "In1": "2 Co at 2.82 and 3.31 Å, 8 Y (4 at 3.26, 2 at 3.34 and 2 at 3.35 Å) and 3 In (1 at 3.31 and 2 at 3.60 Å)", "In2": "1 Co at 2.93 Å, 8 Y at 3.15 to 3.43 Å and 3 In (1 at 3.31 and 2 at 3.60 Å)"}, "shortest_distances_of_other_pairs_Å": {"Co–Co": 3.6}, "lowest_mixture_of_other_formulas": [{"formula": "YIn", "space_group": "Cmcm", "share_of_atoms": 0.43, "formation_energy_eV_per_atom": -0.621, "structure_is_by_analogy": true}, {"formula": "Y3In2", "space_group": "I4/mcm", "share_of_atoms": 0.372, "formation_energy_eV_per_atom": -0.592, "structure_is_by_analogy": true}, {"formula": "YCo11", "space_group": "I4_1/amd", "share_of_atoms": 0.198, "formation_energy_eV_per_atom": -0.06, "structure_is_from": "our own calculations"}], "energy_above_that_mixture_meV_per_atom": 24}, "structure": {"cell": {"a": 7.973, "b": 18.033, "c": 3.603}, "sites": [["Y", "2a", 0, 0, 0], ["Y", "4g", 0.1165, 0.4128, 0], ["Y", "4g", 0.2431, 0.2198, 0], ["Co", "4h", 0.0216, 0.3028, 0.5], ["In", "4h", 0.076, 0.8473, 0.5], ["In", "4h", 0.2057, 0.5697, 0.5]], "relaxed_in": "r²SCAN", "before_relaxation": {"source": "a guess, made by putting other elements into another crystal's structure, and relaxing or resizing it with learned potentials", "space_group": "Pbam", "cell": {"a": 7.997, "b": 18.044, "c": 3.579}, "sites": [["Y", "2a", 0, 0, 0], ["Y", "4g", 0.1142, 0.4115, 0], ["Y", "4g", 0.2424, 0.2211, 0], ["Co", "4h", 0.0188, 0.3017, 0.5], ["In", "4h", 0.0748, 0.8482, 0.5], ["In", "4h", 0.2067, 0.5705, 0.5]]}}, "notes_on_the_results": {"notes": ["The YIn in the mixture lies 17 meV per atom below a measured form, which is in space group Pm-3m (COD 1539397).", "The relaxed crystal is itself among the listed phases, one built by analogy with a form of Sc₅Co₂In₄.", "In its magnetic order, a distortion shifts atoms by up to 0.03 Å, which is averaged out in the structure that is given."]}, "run_times": {"relaxation_and_ground_state": ["The learned potential PET-OMat, first guess at the structure, which DFT may not use (22 atoms): 12 s on 4 vCPUs (Intel Xeon).", "r²SCAN single point (22 atoms, 20 k-points, spin-polarised): 49 s on 4 vCPUs (Intel Xeon).", "r²SCAN single point, 21 runs: from 13 s (22 atoms, 96 k-points, light settings) to 3.1 min (22 atoms, 160 k-points, spin-polarised) on 16 vCPUs (AMD EPYC), summing to 24 min.", "r²SCAN relaxation, 3 runs (spin-polarised): from 77 s (22 atoms, 96 k-points, 7 steps) to 3.5 min (22 atoms, 80 k-points, 9 steps) on 16 vCPUs (AMD EPYC), summing to 7.5 min.", "r²SCAN single point with band energies (44 atoms, 80 k-points, bands at 82 k-points, spin-polarised): 5.5 min on 16 vCPUs (AMD EPYC).", "Together these used 10 vCPU-hours."]}}